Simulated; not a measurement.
{"formula": "BiCu3S3", "space_group": "P2_12_12_1", "property": "relaxed structure and ground state", "method": {"name": "r²SCAN0", "program": "dft", "in_general": "The crystal is relaxed with density functional theory in a plane-wave PAW code, using r²SCAN0, a hybrid of r²SCAN with a quarter of exact exchange, with spin. DFT starts from a learned potential's guess (PET-MAD or PET-OMat) where that lies near the starting structure, and from the starting structure too where the guess goes far. A few collinear magnetic orders are tried wherever a moment survives, and the relaxation keeps the starting symmetry unless such an order lowers it. All this is at 0 K, for perfectly ordered crystals, without zero-point energy, spin–orbit coupling, a Hubbard U or long-range dispersion forces. Here r²SCAN relaxes each crystal first and searches its magnetic orders. r²SCAN0 then relaxes it again on a coarser k-mesh, and its energy is corrected to the usual mesh by the change that r²SCAN shows between the two. In HSE06, where we tested it, that leaves an error of about 2 meV per atom in an insulator, and up to 20 in a metal. Where both functionals give a crystal no moments and a gap of over 0.15 eV, and r²SCAN shows that the coarser mesh displaces its structure, that is corrected in the same way.", "caveats": ["Here k is in the reciprocal axes of the conventional cell. r²SCAN0 is meant for wide gaps. In our tests, those that it put under 5 eV were 0.8 eV too wide on average.", "Spin–orbit coupling, which is left out, may narrow this gap. In our tests on 266 insulators with bismuth, pooled over methods from PBE and r²SCAN to hybrids and G₀W₀, it took 0.45 eV off the gap in the median, and up to 1.7."]}, "structure": {"cell": {"a": 6.741, "b": 7.853, "c": 10.364}, "sites": [["Bi", "4a", 0.1266, 0.2056, 0.2602], ["Cu", "4a", 0.0248, 0.5615, 0.5407], ["Cu", "4a", 0.0765, 0.1867, 0.5985], ["Cu", "4a", 0.143, 0.3544, 0.9064], ["S", "4a", 0.0822, 0.8141, 0.429], ["S", "4a", 0.0929, 0.8287, 0.0622], ["S", "4a", 0.112, 0.5559, 0.7519]], "relaxed_in": "r²SCAN0", "starting_structure": "a measured one from the Crystallography Open Database", "before_relaxation": {"space_group": "P2_12_12_1", "cell": {"a": 6.716, "b": 7.723, "c": 10.395}, "sites": [["Bi", "4a", 0.1286, 0.1972, 0.256], ["Cu", "4a", 0.0263, 0.5573, 0.5356], ["Cu", "4a", 0.0784, 0.1904, 0.6047], ["Cu", "4a", 0.1376, 0.3518, 0.9017], ["S", "4a", 0.0862, 0.8214, 0.4305], ["S", "4a", 0.0922, 0.8177, 0.0633], ["S", "4a", 0.1092, 0.5542, 0.7462]]}}, "values": {"volume_Å3_per_atom": 19.6, "density_g_per_cm3": 6.0, "formation_energy_eV_per_atom": -0.395, "band_gap_eV": 2.63, "least_direct_gap_eV": 2.73, "magnetic_order": "none"}, "measured": ["Measured at an unlisted temperature: a = 6.716 Å, b = 7.723 Å and c = 10.395 Å (Kocman and Nuffield, Acta Crystallographica B, 1973; COD 9007578). The relaxed volume is 1.8% larger. In the measured cell, the relaxed fractional coordinates put every atom within 0.09 Å of its measured place."], "notes_on_the_results": {"notes": ["Relaxed BiCu₃S₃: space group P2_12_12_1, 28 atoms in the primitive cell, 19.60 Å³ per atom, 6.00 g/cm³", "Neighbours: Bi has 3 S (1 at 2.55, 1 at 2.56 and 1 at 2.57 Å) [BiS₃ trigonal pyramid]. Cu1 has 4 S (3 at 2.26 to 2.33 and 1 at 3.16 Å) and 3 Cu (1 at 2.62, 1 at 2.72 and 1 at 3.02 Å) [CuS₄, with angles of 87 to 122°]. Cu2 has 3 S (1 at 2.25, 1 at 2.26 and 1 at 2.31 Å) [CuS₃ trigonal plane]. Cu3 has 3 S (1 at 2.26, 1 at 2.29 and 1 at 2.31 Å) and 2 Cu at 2.62 and 2.72 Å [CuS₃, flat, with angles of 112 and 124°]. S1 has 4 Cu (3 at 2.29 to 2.33 and 1 at 3.16 Å) and 1 Bi at 2.56 Å. S2 and S3 have 3 Cu at 2.25 to 2.31 Å and 1 Bi at 2.55 to 2.57 Å. The shortest Bi–Cu distance is 3.47 Å.", "DFT ends in this structure from the starting structure.", "Formation energy: −0.395 eV per atom, from rhombohedral Bi (space group R-3m), fcc Cu (space group Fm-3m) and orthorhombic S₈ (space group Fddd).", "Magnetism: no moments. No lower state with moments came from a search in r²SCAN, or from a start with high spins in r²SCAN0.", "r²SCAN had relaxed the crystal to 19.23 Å³ per atom.", "Band gap (r²SCAN0): 2.63 eV, indirect, from Γ to the zone-boundary point k = (0.5, 0, 0.5). The least direct gap is 2.73 eV, at Γ. Spin–orbit coupling, which is left out, may narrow this gap. In our tests on 266 insulators with bismuth, pooled over methods from PBE and r²SCAN to hybrids and G₀W₀, it took 0.45 eV off the gap in the median, and up to 1.7. On this structure r²SCAN's gap is 1.06 eV, and its least direct gap is 1.13 eV. Here k is in the reciprocal axes of the conventional cell. r²SCAN0 is meant for wide gaps. In our tests, those that it put under 5 eV were 0.8 eV too wide on average."]}, "run_times": {"this_calculation": ["The learned potential PET-MAD, first guess at the structure, which DFT may not use (28 atoms): 15 s on 4 vCPUs (Intel Xeon).", "r²SCAN single point, 3 runs (28 atoms): from 21 s (18 k-points) to 72 s (24 k-points, spin-polarised) on 4 vCPUs (AMD EPYC), summing to 2.7 min.", "r²SCAN single point, 5 runs (28 atoms): from 25 s to 86 s (both of those: 96 k-points) on 16 vCPUs, summing to 4.3 min.", "r²SCAN relaxation, 3 runs (28 atoms): from 19 s (24 k-points, 5 steps) to 91 s (36 k-points, 8 steps) on 16 vCPUs, summing to 2.9 min.", "r²SCAN0 single point (28 atoms, 18 k-points): 2.6 min on 16 vCPUs (Intel Xeon).", "r²SCAN0 single point (28 atoms, 18 k-points, spin-polarised): 2.8 min on 32 vCPUs (AMD EPYC).", "r²SCAN0 single point (28 atoms, 18 k-points): 9.6 min on 16 vCPUs (AMD EPYC).", "r²SCAN0 single point (28 atoms, 18 k-points, spin-polarised): 4.7 min on 32 vCPUs (AMD EPYC).", "PBEsol+U single point (28 atoms, 8 k-points, spin-polarised): 17 s on 4 vCPUs (AMD EPYC).", "r²SCAN0 relaxation (28 atoms, 18 k-points, 7 steps): 3.2 min on 16 vCPUs (AMD EPYC).", "r²SCAN single point with band energies, 2 runs (28 atoms, 24 k-points): 13 s (bands at 9 k-points) and 21 s (bands at 42 k-points) on 16 vCPUs (AMD EPYC).", "r²SCAN single point with band energies, 3 runs (28 atoms, 24 k-points, bands at 7 k-points): 33 to 43 s each on 4 vCPUs (AMD EPYC), summing to 1.9 min.", "r²SCAN0 single point with band energies (28 atoms, 36 k-points, bands at 1 k-point): 1.9 min on 32 vCPUs (AMD EPYC).", "Together these used 12 vCPU-hours."]}}